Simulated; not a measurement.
{"formula": "C4H10ClF2N", "space_group": "P2_1/c", "property": "refractive index and optical absorption", "method": {"name": "r²SCAN+rVV10 by independent particles, moved to HSE06's gap, without excitons, local fields, phonons or spin–orbit coupling", "program": "dft", "known_error": "In our tests on three crystals of molecules or rare-gas atoms the refractive index was 6 to 9% too high, partly because their relaxed cells are denser than the measured ones."}, "notes": ["The onsets rest on HSE06's gap, which is too narrow in such crystals, and leave out excitons, which lower a real edge and so take back much of that error, or reverse it. In our two tests, that gap lay 0.3 and 0.4 eV above the measured edge of absorption.", "The remaining notes are on the crystal's structure and ground state.", "In a crystal of molecules, the gap in r²SCAN+rVV10 was typically 35 to 45% narrower than by G₀W₀ in our tests."], "structure": {"cell": {"a": 7.153, "b": 6.75, "c": 14.283, "beta": 115.79}, "sites": [["C", "4e", 0.0172, 0.2493, 0.4575], ["C", "4e", 0.2189, 0.1953, 0.4557], ["C", "4e", 0.4107, 0.2414, 0.2465], ["C", "4e", 0.4183, 0.1996, 0.3513], ["H", "4e", 0.0292, 0.2422, 0.5361], ["H", "4e", 0.0368, 0.6047, 0.5761], ["H", "4e", 0.0934, 0.1799, 0.2927], ["H", "4e", 0.1939, 0.0999, 0.8436], ["H", "4e", 0.2482, 0.0367, 0.4682], ["H", "4e", 0.3461, 0.2218, 0.0156], ["H", "4e", 0.3296, 0.1203, 0.7137], ["H", "4e", 0.4523, 0.0437, 0.3714], ["H", "4e", 0.4339, 0.7565, 0.7496], ["H", "4e", 0.4629, 0.709, 0.5894], ["N", "4e", 0.2173, 0.2539, 0.854], ["Cl", "4e", 0.2052, 0.7003, 0.3558], ["F", "4e", 0.1364, 0.612, 0.1032], ["F", "4e", 0.3001, 0.0884, 0.1772]], "relaxed_in": "r²SCAN+rVV10", "starting_structure": "a measured one from the Crystallography Open Database"}, "values": {"refractive_index_at_long_wavelengths": 1.57, "electronic_permittivity": 2.47, "refractive_index_at_589_nm": 1.58, "refractive_index_at_589_nm_by_polarisation": {"at 30° from c": 1.57, "at 56° from a": 1.59, "along b": 1.6}, "birefringence_at_long_wavelengths": 0.027, "birefringence_at_589_nm": 0.028, "abbe_number": 65, "onset_of_direct_absorption_at_1_per_μm_eV": 7.33, "onset_above_band_gap_eV": 0.09, "onset_of_direct_absorption_at_10_per_μm_eV": 7.62, "direct_absorption_at_589_nm_per_μm": 0, "efficiency_of_an_ideal_solar_cell_0.5_μm_thick_by_direct_absorption_percent": 0.0}, "ground_state": {"method": "r²SCAN+rVV10", "program": "dft", "energy_above_hull_meV_per_atom": 156, "magnetic_order": "none"}, "notes_on_the_results": {"notes": ["Every transition is moved up by 0.98 eV, which makes the least direct gap 7.30 eV, as in HSE06. The band gap in HSE06 is 7.25 eV, and without phonons nothing is absorbed between the two.", "The transition across r²SCAN+rVV10's least direct gap, at Γ, is allowed: its Kane energy 2|p|²/m is 1.01 eV, as a mean over polarisations. That is summed over the 3 transitions within about 0.03 eV of the lowest.", "Some polarisation reaches 1 per μm at 7.30 eV, and at 7.49 eV all of them do, a spread of 0.18 eV. The first polarisation lies at 31° from c and the last at 57° from a, 90° apart.", "Up to 14 eV, the mean ε₂, smoothed by 0.1 eV, has peaks of 1.4 at 8.0 eV, 2.8 at 11.7 eV and 2.8 at 12.6 eV.", "The remaining notes are on the crystal's structure and ground state.", "Its volume ends 7% smaller than in the measured structure from which it began. The calculation leaves out thermal and zero-point expansion."]}, "run_times": {"this_property": ["HSE06 single point with band energies (72 atoms, 8 k-points, bands at 5 k-points): 58 s on 16 vCPUs (Intel Xeon).", "r²SCAN+rVV10 single point with independent-particle optics (72 atoms, 36 k-points, 18-point k-mesh for the optics, 273 bands, k·p interpolation between the k-points): 66 s on 16 vCPUs (Intel Xeon).", "r²SCAN+rVV10 single point with independent-particle optics (72 atoms, 36 k-points, 1 k-point for the optics, 119 empty bands): 18 s on 16 vCPUs (AMD EPYC).", "Together these used 38 vCPU-minutes."]}}